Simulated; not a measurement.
{"formula": "Y3Co2Sn3", "space_group": "Cmcm", "property": "altermagnetism and spin splitting", "method": {"name": "r²SCAN", "program": "dft", "known_error": "Its classing of a given order agreed with a second analysis for all 137 antiferromagnets in our tests, so it is as sure as the calculated order and structure."}, "notes": ["The values leave out spin–orbit coupling.", "The remaining notes are on the crystal's structure and ground state.", "r²SCAN puts the magnetic metals Cr, Fe and Co too low in energy beside many of their compounds, so one that has been made can seem unstable, most of all where that element is among its competing phases.", "r²SCAN can give a metal moments that are too large, or that the real one lacks, and can choose the wrong order."], "caution": "The crystal's structure or ground state is in some doubt; see the notes after the results.", "structure": {"cell": {"a": 4.464, "b": 10.882, "c": 14.788}, "sites": [["Y", "4c", 0, 0.1435, 0.25], ["Y", "8f", 0, 0.423, 0.1094], ["Co", "8f", 0, 0.3007, 0.6109], ["Sn", "4c", 0, 0.8466, 0.25], ["Sn", "8f", 0, 0.1343, 0.0375]], "relaxed_in": "r²SCAN", "starting_structure": "a calculated one from the Alexandria database"}, "values": {"is_altermagnet": false, "largest_spin_moment_within_a_sphere_μB": 1.48, "best_other_order_less_best_altermagnet_meV_per_magnetic_atom": -65}, "ground_state": {"method": "r²SCAN", "program": "dft", "energy_above_hull_meV_per_atom": 81, "magnetic_order": "antiferromagnetic"}, "notes_on_the_results": {"notes": ["In the calculated order, spins are opposed in 1/3 of the Co–Co pairs at 4.12 Å and in all at 4.46 Å. The real crystal's pattern can be another.", "It isn't an altermagnet, since a translation takes one spin's atoms to the other's, which makes the two spins' bands the same at every k-point. Of the orders that were searched, the best altermagnet lies 65 meV per Co higher. That compares the best order of each sort on the structure and k-points of the search's rougher runs, and so leaves out what each gains by relaxing.", "The remaining notes are on the crystal's structure and ground state.", "In its magnetic order, a distortion strains the crystal by up to 0.2% and shifts atoms by up to 0.03 Å, which is averaged out in the structure that is given."]}}